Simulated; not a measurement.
{"formula": "Cu3MgFe2O8", "space_group": "R-3m", "property": "surface energy and work function", "of": {"face": "(0 1 -1 2)", "terminations": ["half a plane of Fe, with CuMgO4 at 1.00 Å beneath it as cut", "half a plane of Fe, with Cu2O4 at 1.07 Å beneath it as cut"]}, "method": {"name": "r²SCAN on a slab", "program": "dft", "known_error": "In our r²SCAN tests on four faces of Fe and Ni, work functions were 0.25 to 1.0 eV too low, and Fe's mean surface energy matched measurement; other magnets' are untested."}, "notes": ["The slab was started in the crystal's magnetic order, and no other was tried at the face.", "The surface stress is rough: in our test on one face of a metal, it went from 0.8 to 1.9 N/m with the mesh and the thickness.", "The moments are sizes, for each element's outermost atoms, however deep those lie. Each is within a sphere whose radius is about 0.4 of its atom's shortest bond, so a change in that bond at the face changes the value by that alone.", "The cut leaves half of one plane on each side, and a face that ends in a whole plane can have very different values.", "The cut breaks 8.8 Cu–O (1.99 to 2.06 Å), 5.9 Fe–O (1.86 to 1.87 Å) and 2.9 Mg–O (2.05 Å) bonds per nm², for the two new faces together.", "The slab's two sides differ, so its energy and stress are their means, and any pair of numbers is in the order of the terminations.", "The slab's atoms weren't shaken in DFT, so any distortion that orders the orbitals at the face may have been missed. In our tests with a U on six faces whose ions have a choice of orbitals, shaking lowered two surface energies, by 12 and 23%.", "The slab is bare and stoichiometric. A learned potential (PET-OMat) chose its cut and starting positions, from which r²SCAN relaxed it, with its middle held. A reconstruction may have been missed, and no other thickness was tried.", "The remaining notes are on the crystal's structure and ground state.", "r²SCAN binds monovalent Cu in oxides too weakly against divalent Cu and the metal, by about 0.1 eV for each Cu atom in our test against measurement. So it makes Cu₂O unstable against CuO and Cu, though the real one is stable.", "Without a U, r²SCAN can turn an insulating oxide or halide with moments into a metal.", "r²SCAN can give a metal moments that are too large, or that the real one lacks, and can choose the wrong order."], "caution": "Some of these results are doubtful; see the notes after them.", "structure": {"cell": {"a": 5.845, "c": 14.303}, "sites": [["Cu", "9d", 0.5, 0, 0.5], ["Mg", "3a", 0, 0, 0], ["Fe", "6c", 0, 0, 0.379], ["O", "6c", 0, 0, 0.2492], ["O", "18h", 0.1592, 0.8408, 0.0887]], "relaxed_in": "r²SCAN", "starting_structure": "a calculated one, made by putting other elements into a structure from the Materials Project or the Crystallography Open Database and relaxing it with the learned potential PET-OMat", "slab": {"atoms": 84, "thickness_A": 12.4, "surface_cell": {"a": 5.84, "b": 11.69, "gamma": 90.0}}}, "values": {"mean_surface_energy_J_per_m2": 1.26, "work_function_eV": [5.23, 5.99], "mean_tensile_surface_stress_averaged_over_directions_N_per_m": 2.7, "outer_atoms_move_out_from_slab_middle_A": [{"Fe": -0.85}, {"Fe": -1.08}], "moment_within_spheres_of_topmost_atoms_μB": [{"Fe": 3.35, "Cu": 0.02}, {"Fe": 3.38, "Cu": {"least": 0.01, "greatest": 0.6}}], "their_moment_within_spheres_in_the_crystal_μB": [{"Fe": 3.49, "Cu": 0.8}, {"Fe": 3.49, "Cu": 0.8}]}, "ground_state": {"method": "r²SCAN", "program": "dft", "energy_above_hull_meV_per_atom": 4, "magnetic_order": "ferrimagnetic"}, "notes_on_the_results": {"notes": ["Relaxing forms new Fe–O bonds of 2.01 Å in place of severed ones.", "It moves Fe atoms by up to 1.2 Å, so the values are of a face that has rearranged, and may no longer end as it was cut.", "In r²SCAN+U (U = 2.5 eV on Fe) the crystal is a metal. Here it's relaxed and cut without the U, which our slabs keep only for closed shells, or for magnets with a clear gap. The slab's d or f electrons may still have settled in other orbitals than the crystal's, which isn't checked directly.", "Another cut of this face gives 1.26 J/m², as the mean of its two sides."]}, "run_times": {"this_property": ["The learned potential PET-OMat, first guess at the structure, which DFT may not use (14 atoms): 7 s on 4 vCPUs (AMD EPYC).", "The learned potential PET-OMat, screening and relaxations of candidate slabs, 4 runs: from 80 s (at most 96 atoms, 1 face) to 6.2 min (at most 96 atoms, 12 faces) on 16 vCPUs (AMD EPYC), summing to 14 min.", "r²SCAN relaxation in a fixed cell, 7 runs (spin-polarised, cell with vacuum): from 3.8 min (42 atoms, 49 k-points, 7 steps) to 27 min (84 atoms, 28 k-points, 8 steps) on 16 vCPUs (Intel Xeon), summing to 88 min.", "r²SCAN single point, 12 runs (spin-polarised): from 72 s (14 atoms, 1,400 k-points) to 18 min (84 atoms, 60 k-points, cell with vacuum) on 16 vCPUs (Intel Xeon), summing to 84 min.", "Together these used 50 vCPU-hours.", "These runs were for 7 cuts of its faces together."]}}